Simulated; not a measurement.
{"formula": "Sr2NiAuAs2", "space_group": "P-6m2", "property": "magnetic ground state among collinear orders", "method": {"name": "r²SCAN", "program": "dft", "known_error": "On metals of V to Ni other than oxides and halides in our tests, it told rightly whether a magnet has a net moment or is an antiferromagnet in 82 of 96, made strong magnets' net moments 14% too large on average, and gave moments to 13 of 22 that have no magnetic order. Its competing phases and elements may have used any of our builds. Put on one zero, their energies agreed within 0.13 meV per atom in nine of ten, but about one magnetic run in fifty ended in another state."}, "notes": ["The values leave out spin–orbit coupling."], "values": {"magnetic_order": "none", "kind_of_order_is_decided_in_this_method": true, "net_moment_μB_per_formula_unit": 0.0}, "structure": {"cell": {"a": 4.282, "c": 8.834}, "sites": [["Sr", "2g", 0, 0, 0.2377], ["Ni", "1c", "1/3", "2/3", 0], ["Au", "1f", "2/3", "1/3", 0.5], ["As", "1d", "1/3", "2/3", 0.5], ["As", "1e", "2/3", "1/3", 0]], "relaxed_in": "r²SCAN", "starting_structure": "a calculated one from the Open Quantum Materials Database"}, "ground_state": {"method": "r²SCAN", "program": "dft", "energy_above_hull_meV_per_atom": 49}, "notes_on_the_results": {"notes": ["Weak moments appear on a coarse mesh of k-points, but not on the finest."]}}